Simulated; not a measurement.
{"material": "amorphous SiO₂/largely crystalline HfO₂ with an oxide layer of 50% Lu and 50% V", "family": "dipole layers between amorphous silica and largely crystalline hafnia", "design": {"dopant": "V", "codopant": "Lu", "share": 50}, "added_cations_1e14_per_cm2": {"Lu": 3.63, "V": 3.63}, "method": "Learned potentials made this structure. NEP89 quenched the two films, and PET-MAD relaxed them, and then, with every mass set to 25 u, melted the middle of the stack at 5000 K, held it at 3200 K for 4.5 ps, cooled it to 1400 K in 9 ps and then to 100 K, and relaxed it. r²SCAN at 500 eV (PAW, Γ point, dipole correction) then relaxed it for up to 12 steps, towards 0.12 eV/Å. Atoms tagged 0 stayed where the potentials put them, and those tagged 2 moved as one body. The undoped stacks' and crystalline oxides' values were calculated beforehand in the DFT code, with the same PAW files. A threshold shift is the vacuum step of a blank, which is the same stack with a layer of HfO₂, less this stack's.", "check_against_measurements": "This method missed its check: for six elements, differences between mean shifts were 0.32 V off, where 0.25 was allowed and predicting no change gives 0.44. That supports a large change's direction, and not its size. The other quantities are unchecked. No measured shift was compared for Lu. No measured shift was compared for V.", "limits": "There is no silicon channel, gate metal or fixed charge, and the layer was put at the interface by hand. The potentials have no explicit long-range electrostatics. PET-MAD's energies favour large dipoles more than r²SCAN's do, so it probably exaggerates differences between layers. The slab's free faces can set its gap. The melt's height is fixed by an assumed volume for each oxide, which the added thickness mostly repeats.", "note": "This is one small glass. Its step scatters from glass to glass by 0.6 to 1.2 V, depending on the layer, so only the mean of many is a prediction. A state's shares are as the DFT code divides it among the atoms, and another division would give other shares.", "zero_of_the_shifts": "The blank only adds HfO₂ to HfO₂, which should shift nothing, yet its vacuum step lies 0.26 ± 0.05 V from that of the stack with no layer, for an unknown cause. So the zero of these shifts is unsure by about that much, and those from the blank were mostly more negative than the measured ones. This layer's mean shift is negative from the blank and positive from the stack with no layer, so the calculation doesn't show which way it moves a threshold.", "threshold_shift_of_all_cells_V": {"mean": -0.132, "standard_error": 0.076, "cells": 128, "mean_from_the_stack_with_no_layer": 0.132}, "r2SCAN": {"vacuum_step_hafnia_less_silica_eV": -1.113, "slab_gap_eV": 1.89, "highest_filled_state_shares": {"O": 0.95, "Si": 0.0, "Hf": 0.05, "Lu": 0.0, "V": 0.0}, "lowest_empty_state_shares": {"O": 0.22, "Si": 0.0, "Hf": 0.03, "Lu": 0.0, "V": 0.75}, "threshold_shift_V": 0.106, "largest_force_left_eV_per_angstrom": 0.092, "dopants": {"Lu": {"effective_coordination_number": 5.15, "oxygen_bond_angstrom": 2.191, "share_of_its_oxygens_on_Si": 0.42, "share_of_its_oxygens_on_Hf": 0.47}, "V": {"effective_coordination_number": 4.23, "oxygen_bond_angstrom": 1.752, "share_of_its_oxygens_on_Si": 0.22, "share_of_its_oxygens_on_Hf": 0.61}}, "Si_O_Si_bridges": 41, "oxygens_on_one_Si": 14, "O_O_bonds": 0}, "structure_from_the_learned_potentials": {"cell_angstrom": [10.5, 10.5, 29.0], "elements": "O Si O Si O O O O O O Si O Si O O O O Si O Si O O O Si O O Si O O O O Si Si Si O O Si O Si O O O O O O O Si Si Si O Si O Si Si O Si O O O O Si O Si Si O O O O O O Si O O Hf O O Hf Hf Hf Hf O Hf O O Hf O Hf Hf Hf Hf O Hf O O O Hf O O Hf Hf O O O O O O O O O O O Hf Hf O O O O O Hf O Hf Hf O Hf Hf O O O Hf O O O O O O O Hf O O O O O O O O Lu O O V Lu V O O O Lu O Lu O O O O O O V O O V O", "tags": "011100111010010010100100011001100000111000110001110100000111101111111011211212222112122221111221122112222122121211212221211211122221121111121211111111111111111111111111", "positions_angstrom": [[3.092, 1.121, 7.395], [10.186, 8.337, 11.344], [5.462, 5.611, 9.382], [5.754, 8.813, 10.746], [2.183, 6.984, 5.604], [3.866, 6.94, 7.644], [1.942, 2.298, 9.387], [9.842, 8.004, 9.793], [4.0, 1.062, 10.359], [9.058, 6.115, 8.313], [3.084, 10.205, 10.54], [5.565, 9.463, 7.237], [1.804, 0.98, 8.361], [0.511, 5.718, 10.187], [3.583, 2.873, 5.581], [0.832, 9.074, 6.242], [8.097, 1.15, 12.652], [8.568, 6.41, 6.803], [2.032, 10.147, 9.269], [7.041, 9.083, 7.798], [3.903, 4.361, 7.878], [0.02, 1.754, 12.023], [1.005, 6.893, 7.916], [4.42, 4.039, 6.364], [9.868, 6.897, 5.913], [5.984, 7.514, 11.698], [9.165, 3.165, 16.787], [9.535, 0.22, 5.234], [8.294, 2.97, 7.864], [9.28, 3.776, 10.255], [4.15, 8.969, 10.45], [8.001, 0.454, 5.767], [0.483, 0.132, 5.969], [3.167, 1.306, 5.79], [6.786, 10.088, 5.029], [8.024, 4.979, 6.18], [5.733, 4.317, 10.349], [4.564, 5.886, 13.454], [8.873, 6.349, 13.478], [7.524, 7.674, 7.045], [7.779, 2.079, 5.588], [0.487, 0.898, 7.416], [6.737, 8.867, 9.416], [9.292, 7.477, 12.397], [7.997, 10.326, 7.296], [5.934, 3.531, 6.57], [3.774, 6.914, 6.0], [8.278, 2.824, 9.498], [3.18, 2.449, 10.505], [2.209, 0.002, 11.852], [7.532, 3.424, 6.512], [6.297, 4.904, 11.745], [3.947, 5.738, 8.751], [5.308, 9.598, 5.64], [4.627, 8.132, 5.288], [0.841, 7.464, 6.392], [4.285, 0.281, 5.222], [6.712, 3.156, 9.851], [6.093, 10.112, 11.693], [8.631, 1.297, 10.063], [9.279, 0.89, 11.51], [4.343, 5.45, 5.536], [10.35, 6.665, 9.04], [5.911, 6.189, 12.669], [7.205, 6.332, 13.778], [1.819, 5.389, 12.29], [4.23, 3.677, 10.442], [3.002, 6.199, 9.99], [9.761, 9.852, 11.554], [1.712, 0.873, 5.158], [1.786, 6.364, 11.034], [9.5, 4.939, 13.169], [3.808, 3.096, 21.964], [9.466, 6.561, 19.727], [1.421, 2.686, 14.051], [9.008, 8.342, 23.919], [1.649, 8.269, 18.422], [10.305, 3.091, 23.547], [2.394, 8.343, 22.446], [5.057, 3.091, 23.548], [6.528, 10.091, 22.156], [4.604, 1.604, 15.298], [0.034, 1.28, 19.549], [9.057, 6.59, 21.961], [6.73, 8.33, 18.67], [9.008, 1.344, 23.918], [10.305, 6.59, 23.546], [10.306, 10.09, 23.548], [7.642, 1.341, 22.443], [0.345, 6.098, 16.18], [2.621, 7.963, 20.247], [6.503, 4.108, 18.763], [8.222, 3.143, 18.179], [9.057, 10.09, 21.961], [3.759, 8.344, 23.922], [4.372, 0.679, 18.437], [2.825, 1.534, 19.787], [3.758, 4.848, 23.923], [2.392, 4.844, 22.447], [3.568, 3.405, 19.843], [2.492, 2.73, 11.953], [0.949, 4.841, 23.969], [3.758, 1.344, 23.921], [9.008, 4.843, 23.919], [1.28, 6.593, 22.158], [9.273, 6.834, 15.019], [9.059, 3.092, 21.96], [6.202, 8.34, 23.967], [0.307, 0.265, 16.893], [6.53, 3.091, 22.158], [2.613, 3.462, 18.071], [5.056, 10.09, 23.548], [7.492, 6.287, 16.246], [10.224, 4.759, 20.01], [6.201, 1.341, 23.97], [6.219, 0.118, 14.533], [1.279, 3.092, 22.159], [1.28, 10.093, 22.159], [7.643, 4.841, 22.443], [3.14, 6.803, 18.138], [2.392, 1.343, 22.447], [9.382, 2.986, 19.907], [2.651, 5.105, 20.405], [7.642, 8.342, 22.444], [9.179, 10.194, 19.863], [4.222, 3.523, 15.345], [8.08, 9.882, 18.218], [3.808, 10.092, 21.963], [5.056, 6.59, 23.547], [6.529, 6.591, 22.156], [3.808, 6.594, 21.963], [7.622, 4.674, 20.285], [8.058, 1.359, 20.364], [0.95, 8.342, 23.971], [8.521, 2.06, 15.855], [6.635, 7.99, 16.649], [1.533, 1.579, 18.0], [5.317, 2.487, 19.174], [0.124, 2.923, 17.426], [0.95, 1.341, 23.971], [4.683, 4.952, 19.024], [6.201, 4.84, 23.969], [7.988, 8.314, 20.301], [5.471, 2.09, 13.14], [2.462, 10.036, 18.314], [3.695, 4.897, 16.936], [5.342, 9.65, 18.97], [0.819, 10.456, 14.179], [3.742, 6.621, 19.864], [0.145, 3.873, 11.79], [0.225, 9.703, 15.59], [10.476, 8.518, 19.577], [6.184, 4.938, 16.882], [9.171, 4.741, 16.302], [3.053, 4.367, 13.692], [9.117, 9.462, 15.309], [7.635, 0.223, 16.265], [3.256, 0.861, 14.014], [8.05, 6.521, 18.234], [5.304, 7.211, 19.798], [5.724, 1.04, 16.905], [0.348, 6.478, 18.095], [0.987, 8.165, 16.24], [1.786, 1.238, 13.238], [3.213, 1.281, 16.761], [1.277, 7.863, 11.458], [6.44, 0.759, 12.954], [2.043, 5.344, 15.552]]}, "structure_after_r2SCAN": {"cell_angstrom": [10.5, 10.5, 29.0], "elements": "O Si O Si O O O O O O Si O Si O O O O Si O Si O O O Si O O Si O O O O Si Si Si O O Si O Si O O O O O O O Si Si Si O Si O Si Si O Si O O O O Si O Si Si O O O O O O Si O O Hf O O Hf Hf Hf Hf O Hf O O Hf O Hf Hf Hf Hf O Hf O O O Hf O O Hf Hf O O O O O O O O O O O Hf Hf O O O O O Hf O Hf Hf O Hf Hf O O O Hf O O O O O O O Hf O O O O O O O O Lu O O V Lu V O O O Lu O Lu O O O O O O V O O V O", "tags": "011100111010010010100100011001100000111000110001110100000111101111111011211212222112122221111221122112222122121211212221211211122221121111121211111111111111111111111111", "positions_angstrom": [[3.092, 1.121, 7.395], [10.22, 8.357, 11.284], [5.477, 5.613, 9.359], [5.794, 8.792, 10.712], [2.183, 6.984, 5.604], [3.866, 6.94, 7.644], [1.964, 2.298, 9.383], [9.886, 8.046, 9.732], [4.054, 1.05, 10.27], [9.058, 6.115, 8.313], [3.141, 10.191, 10.474], [5.565, 9.463, 7.237], [1.804, 0.98, 8.361], [0.52, 5.737, 10.182], [3.583, 2.873, 5.581], [0.832, 9.074, 6.242], [8.184, 1.225, 12.559], [8.568, 6.41, 6.803], [2.052, 10.131, 9.238], [7.041, 9.083, 7.798], [3.903, 4.361, 7.878], [0.128, 1.739, 11.922], [1.005, 6.893, 7.916], [4.42, 4.039, 6.364], [9.868, 6.897, 5.913], [6.026, 7.51, 11.676], [9.392, 3.128, 16.596], [9.535, 0.22, 5.234], [8.294, 2.97, 7.864], [9.305, 3.773, 10.225], [4.197, 8.948, 10.402], [8.001, 0.454, 5.767], [0.483, 0.132, 5.969], [3.167, 1.306, 5.79], [6.786, 10.088, 5.029], [8.024, 4.979, 6.18], [5.768, 4.316, 10.315], [4.645, 5.893, 13.441], [8.956, 6.33, 13.371], [7.524, 7.674, 7.045], [7.779, 2.079, 5.588], [0.487, 0.898, 7.416], [6.777, 8.834, 9.401], [9.31, 7.46, 12.283], [7.997, 10.326, 7.296], [5.934, 3.531, 6.57], [3.774, 6.914, 6.0], [8.3, 2.815, 9.483], [3.237, 2.432, 10.459], [2.292, -0.013, 11.795], [7.532, 3.424, 6.512], [6.338, 4.899, 11.708], [3.947, 5.738, 8.751], [5.308, 9.598, 5.64], [4.627, 8.132, 5.288], [0.841, 7.464, 6.392], [4.285, 0.281, 5.222], [6.736, 3.134, 9.849], [6.168, 10.109, 11.612], [8.694, 1.286, 9.997], [9.363, 0.904, 11.436], [4.343, 5.45, 5.536], [10.351, 6.672, 9.026], [5.979, 6.184, 12.636], [7.299, 6.308, 13.704], [1.864, 5.396, 12.266], [4.267, 3.676, 10.416], [3.02, 6.196, 9.993], [9.782, 9.857, 11.531], [1.712, 0.873, 5.158], [1.8, 6.381, 11.023], [9.552, 4.911, 13.062], [4.078, 3.056, 21.74], [9.705, 6.526, 19.519], [1.492, 2.656, 14.004], [9.278, 8.303, 23.694], [1.895, 8.22, 18.237], [10.575, 3.051, 23.322], [2.664, 8.304, 22.221], [5.327, 3.052, 23.324], [6.799, 10.052, 21.932], [4.758, 1.571, 15.164], [0.28, 1.214, 19.396], [9.328, 6.551, 21.736], [6.963, 8.296, 18.464], [9.278, 1.305, 23.694], [10.575, 6.551, 23.322], [10.576, 10.051, 23.323], [7.912, 1.302, 22.218], [0.538, 6.077, 16.008], [2.881, 7.926, 20.035], [6.709, 4.015, 18.577], [8.401, 3.062, 17.945], [9.327, 10.051, 21.737], [4.029, 8.305, 23.697], [4.588, 0.62, 18.282], [3.028, 1.49, 19.63], [4.029, 4.808, 23.698], [2.663, 4.805, 22.222], [3.788, 3.356, 19.642], [2.577, 2.712, 11.917], [1.22, 4.802, 23.744], [4.029, 1.305, 23.697], [9.279, 4.804, 23.695], [1.55, 6.554, 21.933], [9.423, 6.814, 14.882], [9.329, 3.052, 21.736], [6.472, 8.301, 23.742], [0.485, 0.2, 16.774], [6.8, 3.051, 21.933], [2.842, 3.406, 17.874], [5.326, 10.051, 23.323], [7.662, 6.244, 16.082], [10.449, 4.719, 19.799], [6.471, 1.302, 23.745], [6.369, 0.141, 14.4], [1.55, 3.052, 21.935], [1.55, 10.054, 21.934], [7.913, 4.802, 22.219], [3.386, 6.78, 17.934], [2.662, 1.303, 22.222], [9.624, 2.945, 19.66], [2.893, 5.081, 20.182], [7.912, 8.302, 22.219], [9.421, 10.149, 19.65], [4.376, 3.478, 15.196], [8.289, 9.85, 18.009], [4.078, 10.053, 21.738], [5.326, 6.551, 23.322], [6.799, 6.552, 21.932], [4.079, 6.555, 21.738], [7.862, 4.62, 20.053], [8.303, 1.324, 20.134], [1.221, 8.302, 23.746], [8.808, 2.03, 15.615], [6.744, 7.905, 16.481], [1.75, 1.519, 17.849], [5.527, 2.422, 19.032], [0.302, 2.866, 17.343], [1.221, 1.301, 23.746], [4.913, 4.91, 18.846], [6.471, 4.801, 23.744], [8.237, 8.274, 20.088], [5.538, 2.094, 12.998], [2.679, 9.992, 18.151], [3.92, 4.888, 16.763], [5.553, 9.584, 18.778], [0.923, 10.409, 14.054], [4.0, 6.572, 19.668], [0.222, 3.857, 11.711], [0.357, 9.649, 15.463], [10.722, 8.474, 19.382], [6.386, 4.861, 16.708], [9.407, 4.697, 16.137], [3.163, 4.322, 13.587], [9.243, 9.405, 15.199], [7.823, 0.259, 16.103], [3.36, 0.836, 13.926], [8.303, 6.516, 18.016], [5.569, 7.14, 19.591], [5.928, 1.065, 16.764], [0.6, 6.426, 17.916], [1.169, 8.131, 16.052], [1.886, 1.227, 13.174], [3.41, 1.211, 16.611], [1.304, 7.882, 11.436], [6.538, 0.789, 12.822], [2.227, 5.314, 15.399]]}, "run_times": ["melt and quench of 2 cells with the learned potential PET-MAD, 64 runs (168 atoms): 2,407 to 5,410 s each on 4 vCPUs (AMD EPYC, Intel Xeon).", "r²SCAN relaxation, 128 runs (168 atoms): 108 to 1,601 s each on 16 vCPUs (AMD EPYC, Intel Xeon).", "HSE06 single point, 4 runs (168 atoms): 664 to 1,218 s each on 16 vCPUs (AMD EPYC, Intel Xeon)."]}